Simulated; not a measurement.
{"formula": "Rb2HgTe2", "space_group": "Ibam", "property": "spin–orbit splittings at the band edges", "method": {"name": "r²SCAN with spin–orbit coupling", "program": "dft", "known_error": "In our tests on 11 semiconductors with no atom heavier than tellurium, r²SCAN's split-off energies were typically 5% under the measured ones (in Carrier and Wei, arXiv:cond-mat/0403409), while its gaps are usually too narrow, and its spin splittings have had only one test against measurement (Sakano et al., arXiv:1205.3005)."}, "notes": ["The bands, and so the gap, were made self-consistent with spin–orbit coupling, with no atom moved.", "The crystal has an inversion, which with time reversal keeps every level twofold, so no band's spins are split.", "Coordinates of k are in the reciprocal axes of the conventional cell.", "The remaining notes are on the crystal's structure and ground state.", "The gap in r²SCAN+rVV10 is typically 20 to 30% too narrow, by our tests.", "With spin–orbit coupling a gap in r²SCAN+rVV10 is usually too narrow, so it needn't be nearer the real one than the gap without."], "structure": {"cell": {"a": 7.546, "b": 14.697, "c": 7.384}, "sites": [["Rb", "8j", 0.1886, 0.3602, 0], ["Hg", "4a", 0, 0, 0.25], ["Te", "8j", 0.2011, 0.1102, 0]], "relaxed_in": "r²SCAN+rVV10", "starting_structure": "a calculated one, made by putting other elements into a structure from the Materials Project or the Crystallography Open Database and relaxing it with the learned potential PET-OMat"}, "values": {"r²SCAN_gap_without_the_coupling_eV": 1.56, "r²SCAN_gap_with_the_coupling_eV": 1.36, "valence_top_at": "Γ", "conduction_bottom_at": "zone-boundary point k = (0, 1, 0)", "valence_spin_splitting_meV": 0, "valence_spin_splitting_coefficient_α_eV_Å": 0, "conduction_spin_splitting_meV": 0, "conduction_spin_splitting_coefficient_α_eV_Å": 0}, "ground_state": {"method": "r²SCAN+rVV10", "program": "dft", "energy_above_hull_meV_per_atom": 0, "magnetic_order": "none"}, "notes_on_the_results": {"notes": ["Without the coupling, the valence edge at Γ has three levels within 175 meV. With it, the second pair of levels there lies 89 meV lower than the first, and the third 772 meV lower. The closest fit to one threefold level has a split-off energy of 715 meV. That doesn't count as a value, since without the coupling another level lies 541 meV lower, and the coupling here may be strong enough to mingle the two.", "Without the coupling, the conduction edge isn't a threefold level that lies clear of the other bands, so it gets no split-off energy."]}, "run_times": {"this_property": ["r²SCAN single point, 2 runs (10 atoms): 11 s (3×3×3 k-mesh) and 21 s (96 k-points) on 4 vCPUs (AMD EPYC).", "r²SCAN single point with band energies, 2 runs (10 atoms, 3×3×3 k-mesh): 8 s (bands at 8 k-points) and 19 s (bands at 30 k-points) on 4 vCPUs (AMD EPYC).", "r²SCAN+SOC single point with band energies (10 atoms, 3×3×3 k-mesh, with a search for the band edges over many further k-points): 7 s on 16 vCPUs (AMD EPYC).", "Together these used 5.8 vCPU-minutes."]}}